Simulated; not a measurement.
{"formula": "Na3La2YSe6", "space_group": "C2/m", "property": "relaxed structure and formation energy", "method": {"name": "r²SCAN+rVV10", "program": "dft"}, "notes": ["A learned potential took the relaxation's first steps, and DFT finished it. No distortion of lower symmetry was looked for, except any that an order of spins or orbitals brings, so the crystal may be unstable against one.", "The hull is built from a list of measured and predicted phases of these elements, in the same method. Most of those were relaxed by a learned potential and then loosely by DFT, which in a few left the potential's cell as it was.", "In our tests the cohesive energies of 22 transition metals missed by 0.4 eV per atom on average, and a compound carries its elements' errors in proportion.", "A label such as Na1 counts that element's sites, in the structure's order.", "The formation energy is relative to bcc Na, double hcp La, hcp Y (ferromagnetic in r²SCAN+rVV10, unlike the real metal; the moments lower that metal by about 40 meV per Y atom) and trigonal Se.", "Our list of phases has no other structure of this formula, so none was compared.", "The gap in r²SCAN+rVV10 is typically 20 to 30% too narrow, by our tests."], "values": {"formation_energy_eV_per_atom": -1.999, "energy_above_hull_meV_per_atom": 8, "cohesive_energy_eV_per_atom": 4.7, "band_gap_eV": 2.37, "gap_is_direct": false, "least_direct_gap_eV": 2.5, "density_g_per_cm3": 4.64, "volume_Å3_per_atom": 27.1, "magnetic_order": "none", "dimensions_of_bonding": 3, "is_polar": false, "nearest_neighbours_Å": {"Y–Se": 2.88, "La–Se": 2.98, "Na–Se": 2.99}, "neighbours": {"Na1": "6 Se (2 at 3.03 and 4 at 3.11 Å) [NaSe₆ octahedron, angles 87 to 93°]", "Na2": "6 Se at 2.99 to 3.13 Å [NaSe₆ octahedron]", "La": "6 Se at 2.98 to 3.02 Å [LaSe₆ octahedron, angles 86 to 93°]", "Y": "6 Se (2 at 2.88 and 4 at 2.90 Å) [YSe₆ octahedron, angles 85 to 95°]", "Se1": "1 Y at 2.88 Å, 2 La at 2.99 Å and 3 Na (2 at 3.01 and 1 at 3.13 Å)", "Se2": "3 La (2 at 3.00 and 1 at 3.02 Å) and 3 Na at 3.03 Å", "Se3": "2 Y at 2.90 Å, 1 La at 2.98 Å and 3 Na (1 at 2.99 and 2 at 3.11 Å)"}, "lowest_mixture_of_other_formulas": [{"formula": "NaLaSe2", "space_group": "R-3m", "share_of_atoms": 0.667, "formation_energy_eV_per_atom": -2.013, "structure_is_from": "the Materials Project"}, {"formula": "NaYSe2", "space_group": "R-3m", "share_of_atoms": 0.333, "formation_energy_eV_per_atom": -1.995, "structure_is_from": "the Materials Project"}], "energy_above_that_mixture_meV_per_atom": 8}, "structure": {"cell": {"a": 18.441, "b": 4.269, "c": 8.456, "beta": 102.3}, "sites": [["Na", "2a", 0, 0, 0], ["Na", "4i", 0.3337, 0, 0.6672], ["La", "4i", 0.3352, 0, 0.171], ["Y", "2c", 0, 0, 0.5], ["Se", "4i", 0.16, 0, 0.5798], ["Se", "4i", 0.168, 0, 0.0796], ["Se", "4i", 0.5004, 0, 0.2673]], "relaxed_in": "r²SCAN+rVV10", "before_relaxation": {"source": "a calculated one from the Alexandria database", "space_group": "C2/m", "cell": {"a": 18.699, "b": 4.305, "c": 8.578, "beta": 102.89}, "sites": [["Na", "2a", 0, 0, 0], ["Na", "4i", 0.3342, 0, 0.6682], ["La", "4i", 0.3351, 0, 0.1715], ["Y", "2c", 0, 0, 0.5], ["Se", "4i", 0.1592, 0, 0.582], ["Se", "4i", 0.169, 0, 0.0763], ["Se", "4i", 0.4993, 0, 0.269]]}}, "notes_on_the_results": {"notes": ["Through its 6 Se, Na1 shares edges with 6 Na, 4 La and 2 Y, and corners with 2 La and 4 Y. Through its 6 Se, Na2 shares edges with 6 Na, 4 La and 2 Y, and corners with 5 La and 1 Y. Through its 6 Se, La shares edges with 6 Na, 4 La and 2 Y, and corners with 6 Na. Through its 6 Se, Y shares edges with 6 Na, 4 La and 2 Y, and corners with 6 Na.", "No moments survive from a start with parallel spins.", "The band gap is indirect, from a point near k = (0.09, 0.13, 0.01) to the zone-boundary point k = (1, 0, 0). The least direct gap lies at a point near k = (0.5, 0, 0.07). Here k is in the reciprocal axes of the conventional cell."], "on_the_method": {"known_error": "On compounds with a large volume per atom in our tests, it missed measured formation enthalpies by 0.06 eV per atom and volumes by 1.7% on average. Its competing phases and elements may have used any of our builds. Put on one zero, their energies agreed within 0.13 meV per atom in nine of ten, but about one magnetic run in fifty ended in another state."}}, "run_times": {"relaxation_and_ground_state": ["The learned potential PET-MAD, first guess at the structure, which DFT may not use (12 atoms): 10 s on 4 vCPUs (AMD EPYC).", "r²SCAN+rVV10 single point (12 atoms, 36 k-points, spin-polarised): 24 s on 4 vCPUs (Intel Xeon).", "r²SCAN+rVV10 single point (12 atoms, 135 k-points): 20 s on 16 vCPUs (Intel Xeon).", "r²SCAN+rVV10 relaxation (12 atoms, 36 k-points, 5 steps): 6 s on 16 vCPUs (AMD EPYC).", "r²SCAN+rVV10 single point with band energies, 3 runs (12 atoms, 36 k-points): from 8 s (bands at 41 k-points) to 11 s (bands at 87 k-points) on 16 vCPUs, summing to 28 s.", "Together these used 17 vCPU-minutes."]}}